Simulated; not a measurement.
{"formula": "Sr4N2IF", "space_group": "R-3m", "property": "effective masses", "method": {"name": "r²SCAN without spin–orbit coupling or phonons, as the bare bands' conductivity masses, averaged over each edge's carriers at 300 K", "program": "The DFT code and BoltzTraP2 26.3.1", "known_error": "We have no test on bands as narrow as its holes', whose masses depend strongly on the functional, and whose real carriers often hop as small polarons, while in our tests the electrons' masses of 12 semiconductors were 8% off HSE06's."}, "notes": ["A carrier's mass is the harmonic mean over directions.", "The distance to the next band is the least at one k-point, among the states within 0.1 eV of the edge.", "Spin–orbit coupling on its heavy atoms can change the masses markedly.", "Spin–orbit coupling splits a degenerate valence top, and can make the holes' density-of-states mass lighter.", "Values are capped at 50 mₑ. A heavier mass is only rough, and the interpolation's noise can make it far too light.", "Coordinates of k are in the reciprocal axes of the conventional cell.", "The remaining notes are on the crystal's structure and ground state.", "The gap in r²SCAN is typically 20 to 30% too narrow, by our tests."], "structure": {"cell": {"a": 3.903, "c": 41.43}, "sites": [["Sr", "6c", 0, 0, 0.1272], ["Sr", "6c", 0, 0, 0.396], ["N", "6c", 0, 0, 0.2384], ["I", "3a", 0, 0, 0], ["F", "3b", 0, 0, 0.5]], "relaxed_in": "r²SCAN", "starting_structure": "a calculated one, made by putting other elements into a structure from the Materials Project or the Crystallography Open Database and relaxing it with the learned potential PET-OMat"}, "values": {"electron_mass_mₑ": 0.38, "electron_masses_by_direction_mₑ": {"in the ab plane": 0.4, "along c": 0.34}, "electron_density_of_states_mass_mₑ": 0.37, "effective_density_of_conduction_states_at_300_K_per_cm3": 5.5e+18, "conduction_bottom_at": "Γ", "distance_to_the_next_conduction_band_eV": 1.6, "hole_mass_mₑ": 14, "hole_masses_by_direction_mₑ": {"in the ab plane": 9.9, "along c": "over 50"}, "hole_density_of_states_mass_mₑ": 29, "effective_density_of_valence_states_at_300_K_per_cm3": 3.9e+21, "valence_top_at": "zone-boundary point k = (0, 0.5, 1)", "distance_to_the_next_valence_band_eV": 0.0}, "ground_state": {"method": "r²SCAN", "program": "dft", "energy_above_hull_meV_per_atom": 17, "magnetic_order": "none"}, "notes_on_the_results": {"notes": ["Holes, whose edge lies at the zone-boundary point k = (0, 0.5, 1): 9.88 mₑ in the ab plane and 94 along c, with a harmonic mean of 14.1. Their density-of-states mass, with all bands and valleys, is 28.9 mₑ. Two bands meet at the edge, to within 5 meV."]}, "run_times": {"this_property": ["r²SCAN single point with band energies, 3 runs (8 atoms, 64 k-points): from 7 s (bands at 33 k-points) to 13 s (bands at 41 k-points) on 4 vCPUs (Intel Xeon), summing to 28 s.", "r²SCAN single point with band energies, 4 runs (8 atoms, 64 k-points): from 7 s to 19 s (both of those: bands at 320 k-points) on 16 vCPUs (Intel Xeon), summing to 45 s.", "BoltzTraP2, band interpolation and Boltzmann transport (8 atoms, 7 bands, 479 irreducible k-points): 15 s on 4 vCPUs (AMD EPYC).", "Together these used 15 vCPU-minutes."]}}